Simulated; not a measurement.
{"formula": "Nb2V4Si3C3", "space_group": "C2/c", "property": "orbital make-up of the electronic states", "method": {"name": "r²SCAN, with Löwdin's projections of the states", "program": "our DFT code", "known_error": "In our tests on 61 crystals, our DFT code and VASP agreed within 0.05 eV on a centre and 1 point on a share nine times in ten, but another choice of orbitals often changes a share by 10 to 60% of itself, and typically moves a centre by 0.1 eV, or by 0.3 for an early metal's d and 0.7 for a metal's p."}, "notes": ["Our DFT code projects the states on free atoms' orbitals, made orthogonal by Löwdin's method, and our own script averages over energy, so counts and shares are approximate.", "A shell's centre is the mean energy of the middle 80% of its filled states, over all its element's atoms, and its marks are the means around their 10% and 90% points. Its count includes its share of the bonds, so a formally empty shell has one too.", "Energies are from the Fermi level, and states are counted down to −17 eV. A shell may have gaps between its marks, so its centre is a mean and needn't be a level. Weight in a distant band can pull a mark far out, and the centre too.", "Densities of states are of both spins, and are converged to about 5%, except beside narrow peaks and in dips. Those at the Fermi level are averaged over about 0.1 eV, so beside a steep edge they take in its tail.", "The rest of the states lies in shells that aren't named, such as most elements' outer s, or in no orbital, as between the atoms. Most metals' empty p shells aren't projected on, so their neighbours' counts and shares take in part of that weight."], "values": {"filled_shells": {"Nb 4d": {"electrons_per_atom": 4.2, "centre_eV": -3.61, "lower_mark_eV": null, "upper_mark_eV": -0.7}, "V 3d": {"electrons_per_atom": 3.9, "centre_eV": -2.87, "lower_mark_eV": -6.8, "upper_mark_eV": -0.4}, "Si 3p": {"electrons_per_atom": 2.8, "centre_eV": -4.17, "lower_mark_eV": null, "upper_mark_eV": -1.7}, "C 2p": {"electrons_per_atom": 3.2, "centre_eV": -4.72, "lower_mark_eV": -6.2, "upper_mark_eV": -3.2}}, "states_at_the_fermi_level_per_eV_per_atom": 0.57, "mean_states_per_eV_per_atom_in_ranges_from_the_fermi_level": {"−1.5 to 0 eV": 0.42, "−0.3 to 0 eV": 0.47, "0 to 0.3 eV": 0.69, "0 to 1.5 eV": 0.68}, "shares_at_the_fermi_level_percent": {"V 3d": 67, "Nb 4d": 17, "Si 3p": 8, "C 2p": 3, "the rest": 5}, "states_at_the_fermi_level_per_eV_per_atom_of_its_element": {"Nb 4d": 0.57, "V 3d": 1.14, "Si 3p": 0.18, "C 2p": 0.075}}, "structure": {"cell": {"a": 9.01, "b": 5.204, "c": 12.623, "beta": 103.83}, "sites": [["Nb", "8f", 0.0463, 0.0819, 0.8927], ["V", "8f", 0.1124, 0.4137, 0.0869], ["V", "8f", 0.2224, 0.4182, 0.413], ["Si", "4e", 0, 0.5216, 0.25], ["Si", "8f", 0.1968, 0.1128, 0.2497], ["C", "4c", 0.25, 0.25, 0], ["C", "8f", 0.0846, 0.2538, 0.5]], "relaxed_in": "r²SCAN", "starting_structure": "a calculated one from the Open Quantum Materials Database"}, "ground_state": {"method": "r²SCAN", "program": "our DFT code", "energy_above_hull_meV_per_atom": 57, "magnetic_order": "none"}, "notes_on_the_results": {"notes": ["Part of Nb 4d lies far down, among the s bands, which pull its lower mark down to −8.7 eV, so that isn't given as a value.", "Part of Si 3p lies far down, among the s bands, which pull its lower mark down to −8.6 eV, so that isn't given as a value.", "Within 1.5 eV of the Fermi level the density of states, per eV and atom and averaged over about 0.1 eV, is highest (0.97) at the upper end of that range. Within 1.5 eV of the Fermi level it is lowest (0.32) at −1.35 eV."]}, "run_times": {"this_property": ["Our DFT code, r²SCAN single point with density of states (24 atoms, 8×8×8 k-mesh, 15×15×15 k-mesh for the density of states): 16 min on 16 vCPUs (Intel Xeon)."]}}